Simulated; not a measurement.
{"formula": "MnTeO3", "space_group": "Pnma", "property": "infrared spectrum", "method": {"name": "r²SCAN+U (U = 1.7 eV on Mn), from the harmonic vibrations at Γ and the Born charges, with those charges from Berry phases, and with the electronic permittivity in HSE06", "program": "dft", "known_error": "In our tests of r²SCAN on 200 measured infrared and Raman lines of 41 crystals, half of the frequencies were within 1.6% and nine in ten within 7%, soft ones worst, but no intensity was compared with a measurement; none of those tests was on a magnet."}, "notes": ["By symmetry, the optical modes are 7Ag + 5B1g + 7B2g + 5B3g, seen in Raman spectra alone; 9B1u + 7B2u + 9B3u, seen in infrared spectra alone; and 8Au, seen in neither.", "Only a few kinds of bond are examined in naming a mode's motion, so it may also stretch others.", "The lines are at their harmonic, transverse frequencies. Stability away from Γ wasn't calculated. Intensities are areas, averaged over directions and for a mole of the formula as it's written. A relative one has the largest as 100, and is null where symmetry forbids the line. Brackets give the direction of the field that is absorbed. Only the main shares of the kinetic energy are given.", "The values leave out spin–orbit coupling.", "The remaining notes are on the crystal's structure and ground state.", "In our tests on oxides of divalent Mn or Ni, the gap in r²SCAN with a U was mostly too narrow, by up to 1.8 eV.", "r²SCAN+U can choose the wrong magnetic order, or give one to a crystal that really has none."], "caution": "Some of these results are doubtful; see the notes after them.", "structure": {"cell": {"a": 6.166, "b": 7.805, "c": 5.461}, "sites": [["Mn", "4a", 0, 0, 0], ["Te", "4c", 0.0051, 0.25, 0.4862], ["O", "4c", 0.4387, 0.25, 0.6748], ["O", "8d", 0.1793, 0.5711, 0.634]], "relaxed_in": "r²SCAN+U (U = 1.7 eV on Mn)", "starting_structure": "a calculated one from the Materials Cloud three-dimensional crystals database, as copied in the data set Massive Atomic Diversity"}, "values": {"infrared_active_lines": 25, "strongest_line_cm-1": 608, "its_intensity_km_per_mol": 713, "total_intensity_km_per_mol": 3551, "highest_polar_longitudinal_frequency_cm-1": 732, "lines": [{"frequency_cm-1": 75, "symmetry": "B1u (∥ c)", "relative_intensity": 4, "raman_active": false, "kinetic_energy": "Te 50%, Mn 39%"}, {"frequency_cm-1": 88, "symmetry": "B3u (∥ a)", "relative_intensity": 0, "raman_active": false, "kinetic_energy": "Mn 51%, Te 43%"}, {"frequency_cm-1": 95, "symmetry": "Au", "relative_intensity": null, "raman_active": false, "kinetic_energy": "Te 77%", "motion": "shifts TeO₃ groups"}, {"frequency_cm-1": 109, "symmetry": "B2u (∥ b)", "relative_intensity": 5, "raman_active": false, "kinetic_energy": "Mn 74%, O 19%"}, {"frequency_cm-1": 113, "symmetry": "Ag", "relative_intensity": null, "raman_active": true, "kinetic_energy": "Te 85%", "motion": "shifts TeO₃ groups"}, {"frequency_cm-1": 120, "symmetry": "B3g", "relative_intensity": null, "raman_active": true, "kinetic_energy": "Te 78%, O 22%", "motion": "shifts TeO₃ groups"}, {"frequency_cm-1": 124, "symmetry": "B1g", "relative_intensity": null, "raman_active": true, "kinetic_energy": "Te 76%, O 24%", "motion": "shifts TeO₃ groups"}, {"frequency_cm-1": 125, "symmetry": "B2g", "relative_intensity": null, "raman_active": true, "kinetic_energy": "Te 85%, O 15%", "motion": "shifts TeO₃ groups"}, {"frequency_cm-1": 135, "symmetry": "Au", "relative_intensity": null, "raman_active": false, "kinetic_energy": "Mn 88%"}, {"frequency_cm-1": 138, "symmetry": "B2u (∥ b)", "relative_intensity": 16, "raman_active": false, "kinetic_energy": "Mn 74%, O 22%", "motion": "stretches Mn–O"}, {"frequency_cm-1": 143, "symmetry": "Au", "relative_intensity": null, "raman_active": false, "kinetic_energy": "Mn 80%, O 20%"}, {"frequency_cm-1": 154, "symmetry": "Ag", "relative_intensity": null, "raman_active": true, "kinetic_energy": "Te 76%, O 24%", "motion": "shifts TeO₃ groups"}, {"frequency_cm-1": 157, "symmetry": "B3u (∥ a)", "relative_intensity": 4, "raman_active": false, "kinetic_energy": "Mn 59%, Te 34%"}, {"frequency_cm-1": 159, "symmetry": "B2g", "relative_intensity": null, "raman_active": true, "kinetic_energy": "Te 87%", "motion": "shifts TeO₃ groups"}, {"frequency_cm-1": 161, "symmetry": "B1u (∥ c)", "relative_intensity": 18, "raman_active": false, "kinetic_energy": "Mn 74%, Te 16%"}, {"frequency_cm-1": 171, "symmetry": "Au", "relative_intensity": null, "raman_active": false, "kinetic_energy": "O 63%, Mn 30%"}, {"frequency_cm-1": 179, "symmetry": "B2u (∥ b)", "relative_intensity": 27, "raman_active": false, "kinetic_energy": "Mn 64%, O 26%"}, {"frequency_cm-1": 181, "symmetry": "Au", "relative_intensity": null, "raman_active": false, "kinetic_energy": "Mn 63%, O 36%"}, {"frequency_cm-1": 189, "symmetry": "B1u (∥ c)", "relative_intensity": 13, "raman_active": false, "kinetic_energy": "Mn 47%, O 33%, Te 20%"}, {"frequency_cm-1": 196, "symmetry": "B3u (∥ a)", "relative_intensity": 21, "raman_active": false, "kinetic_energy": "Mn 68%, O 31%"}, {"frequency_cm-1": 201, "symmetry": "B2u (∥ b)", "relative_intensity": 11, "raman_active": false, "kinetic_energy": "O 47%, Mn 42%"}, {"frequency_cm-1": 210, "symmetry": "B1u (∥ c)", "relative_intensity": 4, "raman_active": false, "kinetic_energy": "Mn 69%, O 18%"}, {"frequency_cm-1": 215, "symmetry": "Ag", "relative_intensity": null, "raman_active": true, "kinetic_energy": "O 90%", "motion": "turns TeO₃ groups"}, {"frequency_cm-1": 217, "symmetry": "B3u (∥ a)", "relative_intensity": 0, "raman_active": false, "kinetic_energy": "Mn 64%, Te 22%"}, {"frequency_cm-1": 228, "symmetry": "B1g", "relative_intensity": null, "raman_active": true, "kinetic_energy": "O 100%", "motion": "turns TeO₃ groups"}, {"frequency_cm-1": 236, "symmetry": "B2g", "relative_intensity": null, "raman_active": true, "kinetic_energy": "O 93%", "motion": "turns TeO₃ groups"}, {"frequency_cm-1": 250, "symmetry": "B3u (∥ a)", "relative_intensity": 7, "raman_active": false, "kinetic_energy": "O 73%, Mn 18%"}, {"frequency_cm-1": 256, "symmetry": "B1u (∥ c)", "relative_intensity": 9, "raman_active": false, "kinetic_energy": "O 51%, Mn 42%", "motion": "stretches Mn–O"}, {"frequency_cm-1": 256, "symmetry": "B3g", "relative_intensity": null, "raman_active": true, "kinetic_energy": "O 95%", "motion": "turns TeO₃ groups"}, {"frequency_cm-1": 263, "symmetry": "Au", "relative_intensity": null, "raman_active": false, "kinetic_energy": "O 78%, Mn 22%", "motion": "turns TeO₃ groups"}, {"frequency_cm-1": 279, "symmetry": "B2u (∥ b)", "relative_intensity": 5, "raman_active": false, "kinetic_energy": "O 79%, Mn 20%", "motion": "turns TeO₃ groups"}, {"frequency_cm-1": 282, "symmetry": "B1g", "relative_intensity": null, "raman_active": true, "kinetic_energy": "O 88%", "motion": "turns TeO₃ groups"}, {"frequency_cm-1": 296, "symmetry": "Ag", "relative_intensity": null, "raman_active": true, "kinetic_energy": "O 90%", "motion": "bends TeO₃ groups"}, {"frequency_cm-1": 299, "symmetry": "B1u (∥ c)", "relative_intensity": 14, "raman_active": false, "kinetic_energy": "O 85%", "motion": "bends TeO₃ groups"}, {"frequency_cm-1": 325, "symmetry": "B3g", "relative_intensity": null, "raman_active": true, "kinetic_energy": "O 98%", "motion": "bends TeO₃ groups"}, {"frequency_cm-1": 332, "symmetry": "B3u (∥ a)", "relative_intensity": 15, "raman_active": false, "kinetic_energy": "O 83%", "motion": "bends TeO₃ groups"}, {"frequency_cm-1": 358, "symmetry": "B3u (∥ a)", "relative_intensity": 41, "raman_active": false, "kinetic_energy": "O 85%", "motion": "bends TeO₃ groups"}, {"frequency_cm-1": 363, "symmetry": "B1g", "relative_intensity": null, "raman_active": true, "kinetic_energy": "O 100%", "motion": "bends TeO₃ groups"}, {"frequency_cm-1": 365, "symmetry": "B2g", "relative_intensity": null, "raman_active": true, "kinetic_energy": "O 97%", "motion": "bends TeO₃ groups"}, {"frequency_cm-1": 372, "symmetry": "Ag", "relative_intensity": null, "raman_active": true, "kinetic_energy": "O 98%", "motion": "bends TeO₃ groups"}, {"frequency_cm-1": 373, "symmetry": "Au", "relative_intensity": null, "raman_active": false, "kinetic_energy": "O 95%", "motion": "bends TeO₃ groups"}, {"frequency_cm-1": 379, "symmetry": "B1u (∥ c)", "relative_intensity": 7, "raman_active": false, "kinetic_energy": "O 90%", "motion": "bends TeO₃ groups"}, {"frequency_cm-1": 390, "symmetry": "B3g", "relative_intensity": null, "raman_active": true, "kinetic_energy": "O 96%", "motion": "turns TeO₃ groups"}, {"frequency_cm-1": 391, "symmetry": "B2u (∥ b)", "relative_intensity": 36, "raman_active": false, "kinetic_energy": "O 95%", "motion": "bends TeO₃ groups"}, {"frequency_cm-1": 420, "symmetry": "B2g", "relative_intensity": null, "raman_active": true, "kinetic_energy": "O 98%", "motion": "bends TeO₃ groups"}, {"frequency_cm-1": 581, "symmetry": "B2u (∥ b)", "relative_intensity": 95, "raman_active": false, "kinetic_energy": "O 92%", "motion": "stretches Te–O antisymmetrically"}, {"frequency_cm-1": 582, "symmetry": "Au", "relative_intensity": null, "raman_active": false, "kinetic_energy": "O 91%", "motion": "stretches Te–O antisymmetrically"}, {"frequency_cm-1": 604, "symmetry": "B3g", "relative_intensity": null, "raman_active": true, "kinetic_energy": "O 90%", "motion": "stretches Te–O antisymmetrically"}, {"frequency_cm-1": 608, "symmetry": "B1u (∥ c)", "relative_intensity": 100, "raman_active": false, "kinetic_energy": "O 87%", "motion": "stretches Te–O antisymmetrically"}, {"frequency_cm-1": 609, "symmetry": "Ag", "relative_intensity": null, "raman_active": true, "kinetic_energy": "O 90%", "motion": "stretches Te–O antisymmetrically"}, {"frequency_cm-1": 613, "symmetry": "B2g", "relative_intensity": null, "raman_active": true, "kinetic_energy": "O 91%", "motion": "stretches Te–O antisymmetrically"}, {"frequency_cm-1": 633, "symmetry": "B3u (∥ a)", "relative_intensity": 0, "raman_active": false, "kinetic_energy": "O 88%", "motion": "stretches Te–O antisymmetrically"}, {"frequency_cm-1": 657, "symmetry": "Ag", "relative_intensity": null, "raman_active": true, "kinetic_energy": "O 93%", "motion": "stretches Te–O symmetrically"}, {"frequency_cm-1": 664, "symmetry": "B1g", "relative_intensity": null, "raman_active": true, "kinetic_energy": "O 88%", "motion": "stretches Te–O antisymmetrically"}, {"frequency_cm-1": 676, "symmetry": "B3u (∥ a)", "relative_intensity": 42, "raman_active": false, "kinetic_energy": "O 93%", "motion": "stretches Te–O symmetrically"}, {"frequency_cm-1": 678, "symmetry": "B2g", "relative_intensity": null, "raman_active": true, "kinetic_energy": "O 93%", "motion": "stretches Te–O symmetrically"}, {"frequency_cm-1": 706, "symmetry": "B1u (∥ c)", "relative_intensity": 3, "raman_active": false, "kinetic_energy": "O 93%", "motion": "stretches Te–O symmetrically"}]}, "ground_state": {"method": "r²SCAN+U", "program": "dft", "energy_above_hull_meV_per_atom": 38, "magnetic_order": "antiferromagnetic"}, "notes_on_the_results": {"notes": ["The field's k-mesh was a little too coarse. So HSE06's response is corrected by half of the change that PBEsol+U shows from that mesh to a converged one, since HSE06's electronic permittivity changed by about that share in our tests. Uncorrected, the mean electronic permittivity is 4.43. In our tests HSE06's electronic permittivity was 5% below the measured one in MnO, and 7 to 25% below PBEsol+U's in four oxides.", "The second strongest line, at 581 cm⁻¹, is 95% as strong as the strongest, so a small error could make them change places.", "The Born charges, as means over directions and each element's atoms, are 2.62 for Mn, 3.85 for Te and −2.16 for O. A line's dipole needn't follow from the mean Born charges, since their principal values run from 2.97 to 4.61 for Te and from −3.11 to −1.42 for O.", "The remaining notes are on the crystal's structure and ground state.", "Learned potentials relaxed some other structures of this formula and put them higher, and DFT didn't calculate them, so one may still be lower."]}, "run_times": {"this_property": ["r²SCAN+U finite-difference Γ-point phonons with their ground state (20 atoms, 36 k-points, spin-polarised): 8.6 min on 16 vCPUs (AMD EPYC).", "r²SCAN+U single point with Berry-phase polarisation, 18 runs (20 atoms, 60 k-points, spin-polarised): 48 s to 2.0 min each on 16 vCPUs (AMD EPYC), summing to 26 min.", "HSE06 single point (20 atoms, 12 k-points, spin-polarised): 27 s on 16 vCPUs (AMD EPYC).", "HSE06 DFPT permittivity and Born charges with their ground state (20 atoms, 12 k-points, spin-polarised): 21 min on 16 vCPUs (AMD EPYC).", "PBEsol+U single point (20 atoms, 36 k-points, spin-polarised): 7 s on 4 vCPUs (AMD EPYC 9R45).", "PBEsol+U single point (20 atoms, 144 k-points, spin-polarised): 14 s on 16 vCPUs (AMD EPYC).", "PBEsol+U single point with band energies, 3 runs (20 atoms, 144 k-points, spin-polarised): from 18 s (bands at 45 k-points) to 26 s (bands at 97 k-points) on 16 vCPUs (AMD EPYC), summing to 64 s.", "PBEsol+U DFPT permittivity and Born charges with their ground state, 2 runs (20 atoms, spin-polarised): 56 s (12 k-points) and 3.3 min (36 k-points, 144-point k-mesh for the field's response in a reduced basis) on 16 vCPUs (AMD EPYC).", "Together these used 16 vCPU-hours."]}}